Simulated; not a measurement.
{"formula": "Zr2Cr4Zn3N3", "space_group": "C2/c", "property": "magnetic ground state among collinear orders", "method": {"name": "r²SCAN", "program": "dft", "known_error": "On metals of V to Ni other than oxides and halides in our tests, it told rightly whether a magnet has a net moment or is an antiferromagnet in 82 of 96, made strong magnets' net moments 14% too large on average, and gave moments to 13 of 22 that have no magnetic order. Its competing phases and elements may have used any of our builds. Put on one zero, their energies agreed within 0.13 meV per atom in nine of ten, but about one magnetic run in fifty ended in another state."}, "notes": ["The moments are spins alone, and a site's is that within a sphere whose radius is about 0.4 of its atom's shortest bond.", "A label such as Cr1 counts that element's sites, in the structure's order.", "Plain r²SCAN's moments in the antiferromagnetic metals that we tested were about right where the measured ones are large, but 1 to 2 μB too high where those are about 2 μB or less. Plain r²SCAN also gives moments, small or large, to many metals that have no magnetic order.", "r²SCAN puts the magnetic metals Cr, Fe and Co too low in energy beside many of their compounds, so this crystal's energy above the hull may be too high."], "caution": "Some of these results are doubtful; see the notes after them.", "values": {"magnetic_order": "antiferromagnetic", "kind_of_order_is_decided_in_this_method": true, "net_moment_μB_per_formula_unit": 0.0, "site_moments_μB": {"Cr1": [2.37, -2.37], "Cr2": [2.37, -2.37]}, "list_of_orders": [{"order": "the ground state's order (spins opposed in all of the Cr2–Cr2 pairs at 2.79 Å, none of the Cr1–Cr2 pairs at 2.80 Å, all of the Cr2–Cr2 pairs at 4.07 Å, all of the Cr1–Cr1 pairs at 4.08 Å, none of the Cr1–Cr2 pairs at 4.08 Å and none at 4.41 Å)", "energy_meV_per_magnetic_atom": -212}, {"order": "spins opposed in none of the Cr2–Cr2 pairs at 2.79 Å, all of the Cr1–Cr2 pairs at 2.80 Å, none of the Cr2–Cr2 pairs at 4.07 Å, none of the Cr1–Cr1 pairs at 4.08 Å, none of the Cr1–Cr2 pairs at 4.08 Å and none at 4.41 Å", "energy_meV_per_magnetic_atom": -111}, {"order": "spins opposed in all of the Cr2–Cr2 pairs at 2.79 Å, all of the Cr1–Cr2 pairs at 2.80 Å, all of the Cr2–Cr2 pairs at 4.07 Å, all of the Cr1–Cr1 pairs at 4.08 Å, all of the Cr1–Cr2 pairs at 4.08 Å and none at 4.41 Å", "energy_meV_per_magnetic_atom": -82}, {"order": "parallel spins", "energy_meV_per_magnetic_atom": 0}]}, "structure": {"cell": {"a": 8.933, "b": 5.124, "c": 13.568, "beta": 102.66}, "sites": [["Zr", "8f", 0.0462, 0.0825, 0.8902], ["Cr", "8f", 0.1113, 0.4165, 0.0834], ["Cr", "8f", 0.2224, 0.4168, 0.4167], ["Zn", "4e", 0, 0.4368, 0.25], ["Zn", "8f", 0.24, 0.1565, 0.2498], ["N", "4c", 0.25, 0.25, 0], ["N", "8f", 0.0827, 0.2484, 0.5]], "relaxed_in": "r²SCAN", "starting_structure": "a calculated one from the Open Quantum Materials Database"}, "ground_state": {"method": "r²SCAN", "program": "dft", "energy_above_hull_meV_per_atom": 118}, "notes_on_the_results": {"notes": ["By their coarse meshes of k-points, the list's energies can be several meV off.", "Spins are opposed in all of the Cr2–Cr2 pairs at 2.79 Å and in none of the Cr1–Cr2 pairs at 2.80 Å. The pairs that N bridges at over 140° are Cr–N–Cr at 4.08 Å (179 to 180°), half opposed.", "This is the lowest state found from 65 collinear starts. The list's distances and energies, per Cr, are from rougher runs with fewer k-points, on one structure close to the final one. With the two compared states relaxed and with the full k-points, this state lies 202 meV per Cr below parallel spins. The list leaves out further states, from −60 up."]}}